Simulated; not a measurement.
{"formula": "Ho3Os4Ge13", "space_group": "Pm-3n", "property": "relaxed structure and formation energy", "method": {"name": "r²SCAN", "program": "our DFT code", "known_error": "On compounds of trivalent lanthanides with 4f in the core in our tests, it missed measured volumes by 1.5% and five formation enthalpies by 0.1 eV per atom on average. Its competing phases and elements may have used any of our builds. Put on one zero, their energies agreed within 0.13 meV per atom in nine of ten, but about one magnetic run in fifty ended in another state."}, "notes": ["A learned potential took the relaxation's first steps, and DFT finished it. No distortion of lower symmetry was looked for, except any that an order of spins or orbitals brings, so the crystal may be unstable against one.", "The values with spin–orbit coupling rest on a further run, with no atom moved. All the others leave it out. The coupling's change in the states at the Fermi level is from a coarse mesh of k-points, which in our tests left it up to 0.06 per eV per atom off.", "The hull is built from a list of measured and predicted phases of these elements, in the same method. Most of those were relaxed by a learned potential and then loosely by DFT, which in a few left the potential's cell as it was.", "The states at the Fermi level are averaged over about 0.1 eV.", "A label such as Ge1 counts that element's sites, in the structure's order.", "The formation energy is relative to hcp Ho (taken without spin, though weak 5d moments would lower that metal by about 20 meV per atom in r²SCAN with 4f frozen), hcp Os and diamond Ge.", "Our list of phases has no other structure of this formula, so none was compared.", "Ho is calculated as trivalent, with its 4f electrons held in the core, so their moment and levels are left out. Its PAW file is pslibrary's, regenerated with an added f projector that was set by agreement with VASP.", "Holding 4f in the core leaves false steps in formation energy from one lanthanide to the next. The energy above the hull mostly cancels these steps. A frozen 4f shell overstates the lanthanides' contraction.", "Its values with spin–orbit coupling are our DFT code's without it, plus the changes that VASP finds in r²SCAN, since our DFT code can't add it with our PAW files that hold 4f electrons in the core."], "structure": {"cell": {"a": 9.004}, "sites": [["Ho", "6c", 0.25, 0, 0.5], ["Os", "8e", 0.25, 0.25, 0.25], ["Ge", "2a", 0, 0, 0], ["Ge", "24k", 0, 0.1438, 0.296]], "relaxed_in": "r²SCAN", "before_relaxation": {"source": "a calculated one from the Materials Project", "space_group": "Pm-3n", "cell": {"a": 9.009}, "sites": [["Ho", "6c", 0.25, 0, 0.5], ["Os", "8e", 0.25, 0.25, 0.25], ["Ge", "2a", 0, 0, 0], ["Ge", "24k", 0, 0.1437, 0.2955]]}}, "values": {"formation_energy_eV_per_atom": -0.331, "energy_above_hull_meV_per_atom": 31, "band_gap_eV": 0.0, "states_at_fermi_level_per_eV_per_atom": 0.33, "unenhanced_sommerfeld_coefficient_mJ_per_K2_per_mol_of_atoms": 0.77, "density_g_per_cm3": 10.01, "volume_Å3_per_atom": 18.25, "magnetic_order_without_4f_moments": "none", "formation_energy_with_spin_orbit_eV_per_atom": -0.329, "band_gap_with_spin_orbit_eV": 0.0, "states_at_fermi_level_with_spin_orbit_per_eV_per_atom": 0.35, "dimensions_of_bonding": 3, "is_polar": false, "nearest_neighbours_Å": {"Os–Ge": 2.48, "Ge–Ge": 2.59, "Ho–Ge": 3.18}, "neighbours": {"Ho": "12 Ge (8 at 3.18 and 4 at 3.23 Å) and 4 Os at 3.18 Å", "Os": "6 Ge at 2.48 Å and 3 Ho at 3.18 Å", "Ge1": "12 Ge at 2.96 Å [distorted icosahedron]", "Ge2": "2 Os at 2.48 Å, 8 Ge (1 at 2.59 and 7 at 2.96 to 3.26 Å) and 3 Ho (2 at 3.18 and 1 at 3.23 Å)"}, "lowest_mixture_of_other_formulas": [{"formula": "Ho2Os3Ge5", "space_group": "Ibam", "share_of_atoms": 0.571, "formation_energy_eV_per_atom": -0.492, "structure_is_by_analogy": true}, {"formula": "Ge", "share_of_atoms": 0.293}, {"formula": "Ho5Os4Ge10", "space_group": "P4/mbm", "share_of_atoms": 0.136, "formation_energy_eV_per_atom": -0.6, "structure_is_from": "the Materials Project"}], "energy_above_that_mixture_meV_per_atom": 31}, "notes_on_the_results": {"notes": ["The relaxed crystal is itself among the listed phases, one from the Materials Project, and the Materials Project or the COD lists a sample in its space group.", "No lower state came from starting with parallel spins."]}, "run_times": {"relaxation_and_ground_state": ["The learned potential PET-OMat, first guess at the structure, which DFT may not use (40 atoms): 12 s on 4 vCPUs (AMD EPYC).", "Our DFT code, r²SCAN single point, 3 runs (40 atoms, spin-polarised): from 18 s (3×3×3 k-mesh) to 21 s (54 k-points, light settings) on 16 vCPUs (Intel Xeon), summing to 59 s.", "Our DFT code, r²SCAN single point (40 atoms, 54 k-points, light settings): 29 s on 4 vCPUs (Intel Xeon).", "Our DFT code, r²SCAN relaxation, 2 runs (40 atoms): 30 s (54 k-points, 6 steps) and 35 s (128 k-points, 2 steps) on 16 vCPUs.", "Our DFT code, r²SCAN single point with band energies (40 atoms, 54 k-points, bands at 36 k-points): 44 s on 16 vCPUs (Intel Xeon)."]}}